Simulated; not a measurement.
{"formula": "GdZnSn2", "space_group": "P4/nmm", "property": "relaxed structure and formation energy", "method": {"name": "r²SCAN", "program": "dft", "known_error": "On alloys and other crystals with few anions or none in our tests, it missed measured formation enthalpies by 0.05 eV per atom and volumes by 1.5% on average. Its competing phases and elements may have used one too. Put on one zero, their energies agreed within 0.13 meV per atom in nine of ten, but about one magnetic run in fifty ended in another state."}, "notes": ["A learned potential took the relaxation's first steps, and DFT finished it. No distortion of lower symmetry was looked for, except any that an order of spins or orbitals brings, so the crystal may be unstable against one.", "The values with spin–orbit coupling rest on a further run, with no atom moved and the spins started along c. All the others leave it out.", "The hull is built from a list of measured and predicted phases of these elements, in the same method. Most of those were relaxed by a learned potential and then loosely by DFT, which in a few left the potential's cell as it was.", "The states at the Fermi level are averaged over about 0.1 eV.", "A label such as Sn1 counts that element's sites, in the structure's order.", "Our list of phases has no other structure of this formula, so none was compared.", "r²SCAN puts grey tin, the reference for Sn, about 0.1 eV per atom too far below white tin, the metal (against the real difference in Mehl et al., arXiv:2010.07168). So a metal's formation energy can be about 0.1 eV too high for each Sn atom, as our fit to measured intermetallics also finds, with a wide scatter. That changes its energy above the hull only where elemental Sn is a competing phase.", "r²SCAN can choose the wrong magnetic order in a metal."], "values": {"formation_energy_eV_per_atom": -0.473, "energy_above_hull_meV_per_atom": 23, "cohesive_energy_eV_per_atom": 3.48, "band_gap_eV": 0.0, "states_at_fermi_level_per_eV_per_atom": 0.36, "unenhanced_sommerfeld_coefficient_mJ_per_K2_per_mol_of_atoms": 0.85, "density_g_per_cm3": 8.1, "volume_Å3_per_atom": 23.58, "magnetic_order": "antiferromagnetic", "kind_of_order_is_decided_in_this_method": true, "net_moment_μB_per_formula_unit": 0.0, "formation_energy_with_spin_orbit_eV_per_atom": -0.476, "band_gap_with_spin_orbit_eV": 0.0, "states_at_fermi_level_with_spin_orbit_per_eV_per_atom": 0.35, "dimensions_of_bonding": 3, "is_polar": false, "nearest_neighbours_Å": {"Zn–Sn": 2.79, "Sn–Sn": 3.08, "Gd–Sn": 3.16}, "neighbours": {"Gd": "8 Sn (4 at 3.16 and 4 at 3.32 Å) and 4 Zn at 3.29 Å [distorted cuboctahedron]", "Zn": "4 Sn at 2.79 Å, 4 Zn at 3.08 Å and 4 Gd at 3.29 Å", "Sn1": "4 Sn at 3.08 Å and 4 Gd at 3.32 Å", "Sn2": "4 Zn at 2.79 Å and 4 Gd at 3.16 Å"}, "lowest_mixture_of_other_formulas": [{"formula": "GdZnSn", "space_group": "P6_3/mmc", "share_of_atoms": 0.75, "formation_energy_eV_per_atom": -0.662, "structure_is_by_analogy": true}, {"formula": "Sn", "share_of_atoms": 0.25}], "energy_above_that_mixture_meV_per_atom": 23}, "structure": {"origin_choice": 2, "cell": {"a": 4.356, "c": 9.943}, "sites": [["Gd", "2c", 0.25, 0.25, 0.2481], ["Zn", "2a", 0.75, 0.25, 0], ["Sn", "2b", 0.75, 0.25, 0.5], ["Sn", "2c", 0.25, 0.25, 0.825]], "relaxed_in": "r²SCAN", "before_relaxation": {"source": "a calculated one from the Open Quantum Materials Database", "space_group": "P4/nmm", "origin_choice": 2, "cell": {"a": 4.386, "c": 9.87}, "sites": [["Gd", "2c", 0.25, 0.25, 0.2484], ["Zn", "2a", 0.75, 0.25, 0], ["Sn", "2b", 0.75, 0.25, 0.5], ["Sn", "2c", 0.25, 0.25, 0.8161]]}}, "notes_on_the_results": {"notes": ["The formation energy is relative to ferromagnetic hcp Gd, hcp Zn and grey Sn.", "The relaxed crystal is itself among the listed phases, one built by analogy."]}, "run_times": {"relaxation_and_ground_state": ["r²SCAN single point, 8 runs (spin-polarised): from 14 s (8 atoms, 196 k-points, light settings) to 31 s (8 atoms, 512 k-points) on 4 vCPUs (AMD EPYC), summing to 2.9 min.", "r²SCAN single point, 5 runs (16 atoms, spin-polarised): from 7 s (96 k-points, light settings) to 30 s (256 k-points) on 16 vCPUs (AMD EPYC), summing to 75 s.", "r²SCAN relaxation, 4 runs (spin-polarised): from 14 s (8 atoms, 196 k-points, 5 steps) to 45 s (16 atoms, 256 k-points, 4 steps) on 16 vCPUs (AMD EPYC), summing to 1.9 min.", "r²SCAN single point with band energies (16 atoms, 256 k-points, bands at 138 k-points, spin-polarised): 55 s on 16 vCPUs (AMD EPYC).", "r²SCAN single point with density of states (16 atoms, 75 k-points, 600-point k-mesh for the density of states, spin-polarised): 30 s on 16 vCPUs (AMD EPYC).", "r²SCAN+SOC single point with density of states (16 atoms, 75 k-points, 600-point k-mesh for the density of states): 13 min on 16 vCPUs (AMD EPYC).", "Together these used 4.9 vCPU-hours."]}}